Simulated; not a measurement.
{"formula": "Ga3AlP4", "space_group": "P-43m", "property": "lattice thermal conductivity", "of": {"temperature_K": 600}, "method": {"name": "the phonons' Boltzmann equation with three-phonon, four-phonon and isotope scattering, and wave-like tunnelling between branches, on forces from r²SCAN", "program": "The DFT code, phono3py 4.13 and FourPhonon 1.3, with our own scripts for the force constants", "known_error": "In our test of r²SCAN near 300 K on 44 crystals that are bonded in three dimensions, it lay typically 13% above single crystals' measured values and 50% above polycrystals', and one in ten was off by a factor of 2."}, "notes": ["The conductivity is the ordered model's. Scattering by disorder is left out, so the disordered alloy's may be several times lower, above all where it mixes unlike masses.", "The conductivity is a mean over directions, for the perfect lattice as it is at 0 K, whether or not that survives to this temperature.", "The force constants were fitted to the forces in 78 randomly displaced supercells, with Born charges found by perturbation theory with r²SCAN.", "The strongest bonds set the cubic forces' share, which says little of a loosely held atom.", "The carriers' medians are weighted by the heat that each mode carries, and that of the free path needn't be the product of the other two. These medians follow whichever modes still carry the heat, so more scattering can raise them.", "Branches are counted from the lowest at each wavevector.", "The phonons' mesh has 1,331 wavevectors, and a listed mode's share of the heat is that of all its equivalent wavevectors together. The modes nearest Γ also stand for the longer waves that the mesh misses, so their shares, and those of the lowest frequencies, depend on the mesh. The four-phonon rates are sampled at random, so the lifetime and share of a mode that is scattered mostly that way can be far off.", "Tunnelling between branches is in the conductivity, and is left out of the shares of the heat and of the medians. Tunnelling isn't calculated again for any figure in grains, with one isotope or without four-phonon scattering.", "The grains' walls are taken to scatter every phonon.", "Wavevectors q are in the reciprocal axes of the conventional cell.", "The remaining notes are on the crystal's structure and ground state.", "The gap in r²SCAN is typically 20 to 30% too narrow, by our tests."], "values": {"conductivity_W_per_m_K": 25, "isotopically_pure_conductivity_W_per_m_K": 25, "conductivity_in_100_nm_grains_W_per_m_K": 8.4, "lattice_thermal_diffusivity_mm2_per_s": 13, "isochoric_heat_capacity_MJ_per_m3_K": 1.96, "heat_carriers": {"median_free_path_nm": 350, "median_speed_km_per_s": 3.4, "median_lifetime_ps": 100, "percent_of_heat_capacity_that_carries_half_the_heat": 0.9}, "frequency_below_which_heat_is_carried_cm-1": {"50%": 63, "90%": 118}, "percent_of_heat_by_frequency_cm-1": {"0 to 40": 19, "40 to 60": 25, "60 to 80": 33, "80 to 100": 9, "100 to 120": 4, "120 to 140": 4, "140 to 160": 3, "over 160": 3}, "percent_of_heat_by_branch": {"1": 40, "2": 27, "3": 21, "4": 2, "5": 1, "6": 2, "7 to 24": 9}, "modes_that_carry_the_most_heat": [{"branch": 3, "at": "q = (1/11, 1/11, 0)", "equivalent_wavevectors": 12, "frequency_cm-1": 52, "speed_km_per_s": 6.4, "lifetime_ps": 130, "percent_of_heat": 7.7}, {"branch": 1, "at": "q = (1/11, 1/11, 0)", "equivalent_wavevectors": 12, "frequency_cm-1": 25, "speed_km_per_s": 3.1, "lifetime_ps": 380, "percent_of_heat": 5.4}, {"branch": 3, "at": "q = (1/11, 0, 0)", "equivalent_wavevectors": 6, "frequency_cm-1": 34, "speed_km_per_s": 6.1, "lifetime_ps": 130, "percent_of_heat": 4.1}, {"branch": 1, "at": "q = (3/11, 2/11, 1/11)", "equivalent_wavevectors": 48, "frequency_cm-1": 65, "speed_km_per_s": 2.8, "lifetime_ps": 120, "percent_of_heat": 4.0}, {"branch": 1, "at": "q = (2/11, 1/11, 0)", "equivalent_wavevectors": 24, "frequency_cm-1": 43, "speed_km_per_s": 3.7, "lifetime_ps": 120, "percent_of_heat": 3.8}, {"branch": 2, "at": "q = (2/11, 2/11, 1/11)", "equivalent_wavevectors": 24, "frequency_cm-1": 61, "speed_km_per_s": 3.7, "lifetime_ps": 130, "percent_of_heat": 3.6}, {"branch": 1, "at": "q = (1/11, 0, 0)", "equivalent_wavevectors": 6, "frequency_cm-1": 24, "speed_km_per_s": 4.2, "lifetime_ps": 240, "percent_of_heat": 3.5}, {"branch": 2, "at": "q = (1/11, 0, 0)", "equivalent_wavevectors": 6, "frequency_cm-1": 24, "speed_km_per_s": 4.2, "lifetime_ps": 240, "percent_of_heat": 3.5}], "heat_capacity_weighted_anharmonic_linewidth_percent_of_frequency": 1.3, "cubic_forces_at_classical_thermal_displacements_percent_of_harmonic": 21, "four_phonon_percent_of_heat_carrying_phonons_scattering": 16, "tunnelling_percent_of_conductivity": 1}, "structure": {"cell": {"a": 5.46}, "sites": [["Ga", "3c", 0, 0.5, 0.5], ["Al", "1a", 0, 0, 0], ["P", "4e", 0.25, 0.25, 0.25]], "relaxed_in": "r²SCAN", "starting_structure": "an ordered model of a disordered alloy, made by putting other elements into a structure from the Materials Project or the Crystallography Open Database and relaxing it with the learned potential PET-OMat"}, "ground_state": {"method": "r²SCAN", "program": "dft", "energy_above_hull_meV_per_atom": 3, "magnetic_order": "none"}, "notes_on_the_results": {"notes": ["The conductivity would be 20% higher without four-phonon scattering, and 1% lower in the relaxation-time approximation.", "Our own correction for the longest sound waves, which phono3py's mesh samples poorly, gives 11% of the conductivity.", "A separate calculation of its harmonic spectrum, by frozen waves, found no imaginary mode at its own wavevectors."]}, "run_times": {"this_property": ["Drawing of randomly displaced supercells: 1 s on 4 vCPUs (Intel Xeon).", "r²SCAN single point, 48 runs: from 5 s (40 atoms, 9 k-points) to 12 s (40 atoms, 18 k-points) on 16 vCPUs (AMD EPYC), summing to 6.5 min.", "r²SCAN single point, 34 runs: from 10 s (24 atoms, 9 k-points) to 20 s (32 atoms, 12 k-points) on 4 vCPUs, summing to 8.3 min.", "r²SCAN DFPT permittivity and Born charges with their ground state (8 atoms, 5×5×5 k-mesh, 5×5×5 k-mesh for the density and further k-points of its own for the field's response): 25 s on 4 vCPUs (AMD EPYC).", "phono3py and FourPhonon, phonon Boltzmann transport with three-phonon scattering and randomly sampled four-phonon processes, after a fit of force constants to given forces (8 atoms, 1,331 three-phonon q-points): 54 s on 16 vCPUs (Intel Xeon).", "Together these used 2.6 vCPU-hours."]}}